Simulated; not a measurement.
{"formula": "V6GaSn", "space_group": "Amm2", "property": "magnetocrystalline anisotropy and orbital moments", "method": {"name": "r²SCAN with spin–orbit coupling, in the projected form, by second variation, summed by tetrahedra, without the spins' canting", "program": "dft", "known_error": "On 20 ferromagnetic metals in our tests, given their measured structures and orders, it had the measured easy direction for 16 and the anisotropy constant within a factor of two for 10, but another order can reverse its sign. r²SCAN has no unique form for spins that can tilt. On 60 random magnets with small cells, in the DFT code but with smearing, older PAW data and coarser k-meshes, the spin–orbit part in its multicollinear form, which we trust less, differed from the projected form's by a median of 21%, and had the other sign for 6."}, "notes": ["In the calculated order, spins are opposed in all of the V3–V3 pairs at 2.75 Å and in all of the V3–V4 pairs at 2.89 Å. An element's sites are numbered as they come in the structure. The real crystal's pattern can be another.", "The anisotropy is for 0 K, and includes the dipolar energy. We haven't tested the orbital moments against measurements.", "The remaining notes are on the crystal's structure and ground state.", "r²SCAN can give a metal moments that are too large, or that the real one lacks, and can choose the wrong order.", "r²SCAN's large moments on V made several metals' volumes over 5% too large in our tests."], "values": {"anisotropy_constant_MJ_per_m3": 0.019, "anisotropy_energy_meV_per_magnetic_atom": 0.0035, "easy_axis": "b", "hard_axis": "c", "direction_is_clear_of_the_k_point_error": true, "orbital_moments_μB": {"spins along b": {"V3": -0.016, "V4": -0.018}, "spins along a": {"V3": -0.019, "V4": -0.021}}}, "structure": {"cell": {"a": 4.384, "b": 5.94, "c": 9.039}, "sites": [["V", "2a", 0, 0, 0], ["V", "2b", 0.5, 0, 0.262], ["V", "4d", 0, 0.2316, 0.2335], ["V", "4e", 0.5, 0.2515, 0.5253], ["Ga", "2a", 0, 0, 0.4819], ["Sn", "2b", 0.5, 0, 0.7784]], "relaxed_in": "r²SCAN", "starting_structure": "a calculated one from the Alexandria database"}, "ground_state": {"method": "r²SCAN", "program": "dft", "energy_above_hull_meV_per_atom": 30, "magnetic_order": "antiferromagnetic"}, "notes_on_the_results": {"notes": ["Spin–orbit coupling is added to the collinear state by second variation. In r²SCAN the spin moments within atomic spheres are V3 ±1.36, V4 ±1.52 μB.", "The easiest direction is b. Spins along a cost 0.0035 meV per magnetic atom more, and along c, the hardest, 0.0140. The barrier between the first two is K = 0.0190 MJ/m³, to within about 0.0026 from the k-points and how they are summed.", "In meV per magnetic atom, the energy along a less that along b is made of +0.0056 from spin–orbit coupling in second variation with smearing, +0.0009 from removing the smearing and −0.0030 from the dipolar fields between the atoms (without a sample's shape). Half the change in each element's spin–orbit energy is V +0.0086, Ga −0.0007, Sn −0.0023. That splits what two elements cause together equally between them, and would add up to the first part if second order were exact.", "Orbital moments are means over a site's atoms, projected on orthogonalised (Löwdin) atomic orbitals, in second variation, and positive where parallel to the atom's spin.", "The dipolar part is summed over the spin density of the run without spin–orbit coupling. It leaves out each atom's field on itself, taking an atom to be all the points that lie nearest to it. With touching spheres as the atoms, it would be −0.0031 meV per magnetic atom, in place of −0.0030.", "In its projected form, r²SCAN sees the spin density only along the direction that is being tested, so a tilt of the spins away from that direction has no exchange field. Symmetry lets the spins cant when they lie along some of these directions. The projected form leaves out the energy of that canting, which can exceed the whole anisotropy, and reverse its sign.", "The finest k-mesh has 1,728 points. The directions' energies are summed on it by tetrahedra, which have no smearing but converge more slowly with the k-mesh. The density, the spin and orbital moments and the elements' shares have a Gaussian smearing of 0.1 eV. The PAW data and the cutoff, of 429 eV, are the defaults of the DFT code."]}, "run_times": {"this_property": ["r²SCAN single point (16 atoms, 216 k-points, spin-polarised): 80 s on 8 vCPUs (Intel Xeon).", "NumPy and SciPy, dipolar sum over the spin density: 10 s on 8 vCPUs (Intel Xeon).", "r²SCAN single point with force-theorem magnetic anisotropy, continued from the converged state (16 atoms, 216 k-points, 1,728-point k-mesh for the non-self-consistent bands, spin-polarised): 15 min on 8 vCPUs (Intel Xeon).", "Together these used 2.2 vCPU-hours."]}}